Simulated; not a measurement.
{"material": "amorphous Si₅₇B₄₃ at 2.171 g/cm³", "nominal_atomic_percent": {"B": 43.0, "Si": 57.0}, "how_its_cells_were_made": "Learned potentials (NEPs) cooled 6 melts of about 100 atoms (starting temperature 2200 to 2500 K) at 5.1 to 20 K/ps, at the stated density. Of several coolings of each, the amorphous one of lowest energy was annealed by the learned potential PET-MAD. The amorphous ones were 6 from NEP89. VASP, in r²SCAN+rVV10 without spin, then relaxed each glass's atoms at 0 K. Springs hindered gas molecules from forming while it was hot. The density is an input. So fast a quench leaves far more dangling bonds than a real film has, and the composition may really crystallise or unmix.", "cell": "Number 6 of 6. One cell's values scatter about the glass's.", "atoms_in_the_cell": {"B": 44, "Si": 58}, "structure": {"method": "A learned potential's quench, last relaxed in r²SCAN+rVV10 by our DFT code.", "cubic_cell_side_angstrom": 11.72, "positions_angstrom": {"B": [[2.76, 6.36, 10.4], [0.87, 8.89, 8.11], [4.35, 4.07, 0.26], [0.14, 8.82, 2.19], [3.9, 6.58, 1.14], [4.19, 1.81, 2.34], [4.11, 0.36, 11.39], [4.88, 5.2, 1.35], [10.47, 10.12, 11.69], [9.16, 5.35, 3.05], [10.04, 5.72, 10.59], [11.42, 8.48, 9.32], [0.09, 9.13, 10.82], [1.43, 6.26, 11.58], [1.49, 4.75, 0.86], [0.56, 0.91, 11.01], [1.15, 0.47, 0.94], [11.35, 11.64, 0.29], [3.16, 4.71, 1.58], [8.72, 2.66, 2.2], [1.12, 2.71, 3.34], [8.33, 4.3, 1.78], [2.65, 3.61, 0.1], [0.03, 0.08, 2.13], [7.08, 3.09, 2.03], [3.9, 6.83, 9.19], [0.31, 6.35, 4.63], [10.26, 11.18, 1.53], [0.83, 5.0, 5.41], [1.67, 4.72, 10.78], [11.26, 8.69, 0.62], [8.88, 6.81, 3.66], [2.12, 6.26, 1.51], [1.58, 5.45, 6.86], [4.43, 0.27, 2.97], [5.58, 6.75, 1.49], [0.82, 1.6, 2.22], [9.82, 3.87, 2.72], [4.67, 0.59, 1.3], [2.73, 7.32, 0.2], [0.48, 3.55, 4.61], [10.16, 9.43, 1.71], [3.67, 3.12, 4.98], [11.19, 10.29, 2.91]], "Si": [[2.03, 9.17, 11.64], [7.49, 0.09, 11.65], [5.37, 7.81, 3.24], [3.7, 4.52, 10.13], [10.99, 2.41, 11.48], [5.77, 1.17, 10.54], [7.0, 10.24, 5.83], [2.1, 10.45, 8.73], [11.41, 7.09, 11.12], [5.95, 8.53, 7.09], [6.92, 6.4, 6.73], [4.74, 6.0, 7.49], [3.13, 3.33, 3.08], [7.32, 7.42, 0.58], [7.59, 8.41, 10.17], [11.45, 4.33, 10.08], [9.24, 1.2, 0.96], [11.68, 3.61, 1.75], [5.57, 2.54, 0.79], [9.64, 7.26, 9.24], [10.24, 7.25, 5.08], [3.85, 3.09, 8.27], [3.11, 10.59, 3.59], [1.93, 11.47, 5.39], [10.63, 9.62, 4.81], [10.18, 3.29, 4.7], [0.55, 9.81, 6.36], [2.45, 1.58, 11.62], [8.38, 2.11, 7.57], [2.11, 7.23, 7.76], [9.73, 4.07, 6.91], [6.39, 4.85, 2.72], [1.54, 2.24, 7.81], [3.24, 8.29, 4.08], [1.59, 10.36, 1.91], [5.23, 8.53, 9.4], [1.25, 7.29, 3.09], [7.21, 1.63, 3.56], [8.87, 10.4, 10.4], [3.38, 4.49, 6.41], [9.72, 0.07, 8.46], [8.86, 1.4, 5.3], [8.67, 5.55, 0.22], [5.99, 1.82, 8.25], [8.57, 8.34, 2.39], [0.22, 4.17, 7.79], [3.74, 10.32, 10.42], [3.51, 10.79, 6.93], [6.98, 6.38, 4.36], [3.7, 8.45, 6.37], [5.49, 0.24, 6.5], [9.26, 6.37, 7.11], [5.01, 1.65, 4.58], [0.49, 0.46, 9.05], [1.92, 2.11, 5.44], [6.86, 9.61, 3.46], [9.25, 10.96, 6.2], [6.48, 11.52, 2.17]]}}, "density": {"method": "It's an input.", "g_per_cm3": 2.17}, "pressure": {"method": "The static pressure at that density, in r²SCAN+rVV10 by our DFT code.", "known_error": "It was within 1.5 GPa of VASP's in 19 films. It depends on the quench, and isn't a prediction of a deposited film's stress.", "gpa": -3.3}, "thermal_conductivity": {"method": "Calculated by the harmonic theory of Allen and Feldman, in r²SCAN+rVV10 without spin, by our plane-wave PAW DFT code. That relaxed the cell's atoms again at its volume, to 0.003 eV/Å, and found its force constants by perturbation theory, at 500 eV and the k-point (¼, ¼, ¼). They were interpolated to 4×4×4 wavevectors. The long-ranged forces of the Born charges are left out in this cell, where the filled and empty levels at that k-point, which may be a defect's, lie within 0.5 eV, and the levels there are smeared by 0.05 eV. A mode's diffusivity sums its couplings to the others by the heat flux, and we gave that sum's delta function a Gaussian's standard deviation of 1.3 meV, which is four spacings of the lower half of the modes. The modes have Bose–Einstein statistics, and the structure is frozen at every temperature. Anharmonicity, the long free paths of sound waves, any electrons' heat and a film's interfaces are left out.", "known_error": "It failed its check, and can read far too low. For 17 films of silicon nitride, silicon and carbon at room temperature, it gave a median 0.7 of the measured value, and 0.4 to 1.0 for eight in ten. It told them apart no better than one constant does. Hydrogenated silicon came out at a third of the measured value, and a bulk diamond-like carbon at under a tenth. Three carbon films read 0.8 to 1.5 at room temperature, and 0.4 to 0.9 at 100 K.", "cautions": ["Some of these results are doubtful; see the notes after them."], "at_300_k_w_per_m_k": 0.752, "along_x_y_and_z_at_300_k_w_per_m_k": [0.75, 0.778, 0.728], "by_temperature_w_per_m_k": {"100 K": 0.419, "150 K": 0.572, "200 K": 0.662, "250 K": 0.717, "300 K": 0.752, "400 K": 0.791, "500 K": 0.812, "600 K": 0.823}, "notes_on_the_results": {"cautions": ["In this cell, halving or doubling the Gaussian changes the value at 100 K by 13%."]}}, "run_times": ["r²SCAN+rVV10 relaxation, perturbation theory and Allen–Feldman sums in our DFT code (102 atoms): 593 s on 16 vCPUs (AMD EPYC)."]}